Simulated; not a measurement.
{"property": "capture of carriers at a defect's level", "host": "monoclinic HfO₂", "formula": "HfO2", "space_group": "P2_1/c", "defect": "C on a site of O next to N on a site of O", "symbol": "C_O–N_O", "level": "(+3/+2)", "lies_on": "site 2 of O's 2 kinds (3 Hf at a mean 2.08 Å in the crystal) and site 2 of O's 2 kinds (3 Hf at a mean 2.08 Å in the crystal)", "series": ["Capture at the levels of C_O–N_O in monoclinic HfO₂", "Capture at the (+3/+2) level of C_O in monoclinic HfO₂, alone and with a neighbouring defect", "Capture at the (+3/+2) level of N_O in monoclinic HfO₂, alone and with a neighbouring defect"], "method": "Every value is calculated by DFT, and not measured, in our plane-wave PAW DFT code. Each is under its method's name: the screened hybrid HSE06; DD-r²SCAN, which is r²SCAN with a share of 1/ε∞ = 0.22 of unscreened exact exchange; the middle-range hybrid HISS; or plain r²SCAN, whose gap is too narrow. The cell has 144 sites, on r²SCAN's lattice, with one mean-value k-point and smooth cutoffs centred on 510 eV (HSE06 and HISS) and 540 eV (DD-r²SCAN and r²SCAN). Each charge's start came from a search of many sites, shapes and spins in r²SCAN and HSE06, on an earlier build. HSE06 relaxed those starts. To find two states that a downhill path joins, one charge's structure is then given the other charge and relaxed. Each method relaxed both states at those spins, and followed each along the line through the minima, with closed shells kept unpolarised. Lower electronic states were searched for at both minima's structures, and not at the other points. The points take a looser SCF tolerance than the default, which moved a test's energy by under 0.2 meV. Where the carrier leaves its orbital on the defect, the difference of the two curves is extended as a straight line. Levels have Kumagai and Oba's correction (Phys. Rev. B 89, 195205), and count from that method's own band edges. The ions beyond the cell are added, as a second vibration that a point charge displaces, to the relaxation energies, Huang–Rhys factors, light, barriers and cross-sections. Cross-sections follow Alkauskas, Yan and Van de Walle (Phys. Rev. B 90, 075202), on each method's anharmonic curves. All take HSE06's electron–phonon coupling with the bands within 26 meV of the edge, uncorrected for the cell's charge, and a point charge's Sommerfeld factor at HSE06's harmonic mean mass. That analysis is by our own code. There is no spin–orbit coupling, dispersion term, vibrational entropy or narrowing of the gap by vibrations.", "lab_check": {"result": "This kind missed most of the marks that were set before it was compared with measurements. Only its levels passed. The figures are HSE06's, mostly for Si, Ge and GaN, and no gate oxide or silicon nitride was checked.", "levels": "Passed in HSE06 and DD-r²SCAN, and missed in the other two. 55 of 57 were found, and missed by 0.13 eV on average (10% of the gap), and by up to 0.67. DD-r²SCAN's missed by 0.13, HISS's by 0.18 and r²SCAN's by 0.28. Differences within a host missed by 0.14 eV, which is 90% of their mean size, though those over 0.2 eV had the right sign in 93% of pairs. The only three in oxides (Ga₂O₃ and ZnO) were all about 0.4 eV too shallow (34 to 71% of their depth). HSE06's gaps of GaN and AlN are 8% too narrow, and the other hybrids' 5 to 16% too wide. Oxides' gaps may be further off.", "relaxation_energies": "Missed. 20 were too large by 0.17 eV on average (53% of the measured mean), as an offset and not a factor, and the other hybrids' were larger still. In GaN about 0.07 eV of that comes from how the measured ones are defined. Changes within a host were good to 28%, and those over 0.1 eV had the right sign in 96% of pairs. Ten phonon energies were 37% too low, largely as they leave out the ions beyond the cell.", "light": "Missed. All 16 energies were too low, by 0.45 eV on average (17%; DD-r²SCAN's missed by 12% and HISS's by 11%) and by up to 1.3 in ZnO, though changes over 0.2 eV within a host all had the right sign. Ten widths in GaN were within 11% on average, but their order was unreliable.", "cross_sections": "Missed badly. 30 of 44 got a value. The 16 that release under three times their relaxation energy were off by a median factor of 10, and by up to 10⁵. The other 14 were off by a median factor of about 6,000, and by up to 10¹⁰ or more, nearly all too low, as were all 7 at attractive centres.", "barriers": "Missed. The cross-sections' own had a value for only 11, which missed by 0.02 eV on average, or as much as their size. Of the 16 classical barriers on the curves, 8 were under 0.1 eV, and the rest were 0.12 to 2.3 eV. So a high barrier or a small cross-section here doesn't show that the real capture is slow."}, "known_error": "A random sample, of 69 levels of 25 defects, was repeated in HSE06 in a cell about twice as large, at one k-point. In gaps over 2 eV the levels moved by 0.3% of the gap on average, the relaxation energies by 1.5% of their mean and the barriers by 5% of theirs. In narrower gaps those were 1.3%, 7% and 27%, the last mostly in a few cases. Cross-sections typically moved under twofold, but at worst by over 10⁵ (in Ge). By the later, fuller set of those repeats, about one in nine distances between the minima, and one in seven Huang–Rhys factors, moved by 10% or more. Searching 26 crossings in all coordinates changed their barriers by about 20% of their mean, and lowered 5 by over 0.1 eV. In a small cell, VASP's HSE06 repeated 172 sums of the two relaxation energies to 0.3% of their mean in the wider gaps, and to 0.5% in the narrower. In one more it ended in another electronic state, and was 55% higher. A barrier that rests on an extended curve is rough. Searching 61 defects again, with three times the random moves, found a lower state at 7 of their 183 stable charges (4%).", "definitions": "Q is the mass-weighted distance along the straight line from the higher charge's minimum (x = 0) to the lower's (x = 1). A charge's relaxation energy is its energy at the other's structure above its own minimum. Its phonon energy is from the cell's curvature along Q about that minimum, and its Huang–Rhys factor counts the phonons in its relaxation. A barrier on the curves is the least classical energy at which the two states meet, with the carrier at its band's edge. Tunnelling or a crossing off the line can make a real activation energy far lower, and a repulsive centre's field adds to it. Marcus's is (released − λ)²/4λ, for the mean relaxation energy λ, where the two are within twofold. A capture is inverted if it releases more than the final charge's relaxation energy. Light's energies are vertical ones, between the level and that band's edge. They're given where they lie in the gap and both charges keep the carrier on the defect, and don't show that it glows. A width is at half height, for a Gaussian. It takes one vibration along the line for all those in the cell, and so is narrower than they would give wherever soft and stiff ones both take part. A cross-section is for direct capture by many phonons alone, into one final structure, and is the coefficient over √(3kT/m), with the density-of-states mass. It leaves out capture through excited or hydrogen-like states, other vibrations, Auger capture and light, so a real one can be far larger. The carrier is taken to be in its band, though many oxides trap holes by themselves. A host's atom between the sites, with an empty site beside it, has sometimes just swung aside by about 1 Å, with its bonds whole. A small v is a vacancy.", "notes_with_values_in_HSE06_unless_they_name_another_method": ["In this host HSE06 traps a hole with no defect, about 0.11 eV from its band's edge. So a defect binds one only by as much as its level is deeper than that."], "band_gap_eV": {"HSE06": 5.72, "DD-r²SCAN": 6.58, "HISS": 6.58, "r²SCAN": 4.59}, "level_above_valence_band_eV": {"HSE06": 2.88, "DD-r²SCAN": 3.29, "HISS": 3.44, "r²SCAN": 2.09}, "distance_between_the_minima_u½Å": {"HSE06": 2.64, "DD-r²SCAN": 2.65, "HISS": 2.69, "r²SCAN": 2.56}, "longest_move_of_an_atom_Å": {"HSE06": 0.15, "DD-r²SCAN": 0.15, "HISS": 0.15, "r²SCAN": 0.15}, "part_of_each_relaxation_energy_from_ions_beyond_the_cell_eV": 0.28, "states": [{"charge": 3, "net_spin_μB": 0, "structure_in_HSE06": "One C lies between the sites, with 1 N at 1.17 Å, 6 O at 2.42 to 3.04 Å and 4 Hf at 2.42 to 3.02 Å. One N lies 0.88 Å from a 3-fold site of O, with 1 C at 1.17 Å, 3 Hf at 2.33 to 2.78 Å and 7 O at 2.55 to 2.98 Å. A 3-fold site of O is empty, 1.14 Å from the C and 2.18 Å from the N. Those two atoms are 1.17 Å apart.", "relaxation_energy_eV": {"HSE06": 1.21, "DD-r²SCAN": 1.26, "HISS": 1.33, "r²SCAN": 1.1}, "phonon_energy_meV": {"HSE06": 33, "DD-r²SCAN": 33, "HISS": 34, "r²SCAN": 32}, "Huang_Rhys_factor": {"HSE06": 32.0, "DD-r²SCAN": 33.0, "HISS": 34.0, "r²SCAN": 29.0}}, {"charge": 2, "net_spin_μB": 1, "structure_in_HSE06": "One C lies between the sites, with 1 N at 1.23 Å, 2 Hf at 2.26 to 2.38 Å and 4 O at 2.52 to 2.69 Å. One N lies 0.80 Å from a 3-fold site of O, with 1 C at 1.23 Å, 3 Hf at 2.25 to 2.63 Å and 4 O at 2.61 to 2.78 Å. A 3-fold site of O is empty, 1.04 Å from the C and 2.20 Å from the N. Those two atoms are 1.23 Å apart.", "relaxation_energy_eV": {"HSE06": 1.2, "DD-r²SCAN": 1.24, "HISS": 1.31, "r²SCAN": 1.1}, "phonon_energy_meV": {"HSE06": 35, "DD-r²SCAN": 35, "HISS": 36, "r²SCAN": 34}, "Huang_Rhys_factor": {"HSE06": 30.0, "DD-r²SCAN": 31.0, "HISS": 32.0, "r²SCAN": 28.0}}], "electron_capture": {"reaction": "C_O–N_O(+3) + e⁻ → C_O–N_O(+2)", "centre": "attractive", "energy_released_eV": {"HSE06": 2.84, "DD-r²SCAN": 3.29, "HISS": 3.13, "r²SCAN": 2.49}, "barrier_rests_on_an_extended_curve_in": "DD-r²SCAN and r²SCAN", "Marcus's_barrier_eV": {"HSE06": 0.56, "DD-r²SCAN": 0.83, "HISS": 0.62, "r²SCAN": 0.44}, "emitted_light_eV": {"HSE06": 1.65, "DD-r²SCAN": 2.05, "HISS": 1.82, "r²SCAN": 1.39}, "its_width_at_0_K_eV": {"HSE06": 0.53, "DD-r²SCAN": 0.54, "HISS": 0.55, "r²SCAN": 0.51}, "absorbed_light_that_frees_the_carrier_eV": {"HSE06": 4.05, "DD-r²SCAN": 4.55, "HISS": 4.46, "r²SCAN": 3.6}, "doubts_on_the_cross_section": "An attractive centre often captures much faster through its hydrogen-like states.", "direct_multiphonon_cross_section_at_300_K_cm²": {"HSE06": 3.1e-19, "DD-r²SCAN": 4.9e-22, "HISS": 4.7e-20, "r²SCAN": 8.5e-18}, "its_range_among_the_hybrids_in_decades": 2.8, "in_HSE06": {"coupling_eV_per_u½Å": 0.033, "coupling_taken_at": "C_O–N_O(+2)", "Sommerfeld_factor_at_300_K": 31.0, "coefficient_at_300_K_cm³_per_s": 2.9e-12, "cross_section_cm²": {"150 K": 5.2e-20, "450 K": 2.3e-18}, "its_activation_energy_near_300_K_eV": 0.11}}, "hole_capture": {"reaction": "C_O–N_O(+2) + h⁺ → C_O–N_O(+3)", "centre": "repulsive", "energy_released_eV": {"HSE06": 2.88, "DD-r²SCAN": 3.29, "HISS": 3.44, "r²SCAN": 2.09}, "Marcus's_barrier_eV": {"HSE06": 0.58, "DD-r²SCAN": 0.83, "HISS": 0.85, "r²SCAN": 0.22}, "emitted_light_eV": {"HSE06": 1.67, "DD-r²SCAN": 2.03, "HISS": 2.11, "r²SCAN": 0.99}, "its_width_at_0_K_eV": {"HSE06": 0.55, "DD-r²SCAN": 0.56, "HISS": 0.58, "r²SCAN": 0.52}, "absorbed_light_that_frees_the_carrier_eV": {"HSE06": 4.07, "DD-r²SCAN": 4.53, "HISS": 4.75, "r²SCAN": 3.2}, "doubts_on_the_cross_section": "A point charge overstates the repulsion of so heavy or weakly screened a carrier.", "direct_multiphonon_cross_section_at_300_K_cm²": {"HSE06": "under 1e-24", "DD-r²SCAN": "under 1e-24", "HISS": "under 1e-24", "r²SCAN": 3e-23}, "in_HSE06": {"coupling_eV_per_u½Å": 0.0075, "coupling_taken_at": "C_O–N_O(+3)", "Sommerfeld_factor_at_300_K": 6.9e-06}}, "agreement_between_methods": {"the_level_lies": {"in the gap's upper half": "HSE06 and HISS", "in the gap's lower half": "DD-r²SCAN and r²SCAN"}, "the_lower_barrier_on_the_curves_is": {"the hole's": "HSE06, DD-r²SCAN and r²SCAN", "the electron's": "HISS"}, "the_electron's_capture_is": {"inverted": "HSE06, DD-r²SCAN, HISS and r²SCAN"}, "the_hole's_capture_is": {"inverted": "HSE06, DD-r²SCAN, HISS and r²SCAN"}, "range_of_λ_among_the_hybrids_as_percent_of_its_mean": 9}, "atoms_in_HSE06": {"orbital_that_takes_the_carrier": "By Löwdin's projections at x = 0.5 and one k-point, which can make like atoms differ, it has 32% on C1 (mostly p), 19% on Hf3 (mostly d), 19% on N1 (mostly p) and 6% on Hf1 (mostly d), and 1% on the half of the atoms that is furthest from the defect.", "bonds_and_near_distances_that_change_most_Å_from_+3_to_+2": ["Hf3–C1 2.479 → 2.264", "Hf5–N1 2.783 → 2.626", "Hf3–N1 2.330 → 2.248", "Hf3–O6 2.078 → 2.155", "O9–Hf3 1.996 → 2.067", "Hf4–N1 2.437 → 2.367"], "columns": "atom | place at x = 0, in Å from the defect's middle | move to x = 1, in Å | moments at x = 0 and 1, in μB | Bader charges likewise", "nearest_atoms": ["C1 | 0.24 0.08 -0.07 | -0.12 0.05 0.07 | 0.00 0.33 | 0.77 0.29", "N1 | 0.21 -1.07 0.18 | 0.03 0.00 0.11 | 0.00 0.20 | -1.60 -1.59", "Hf1 | 1.44 2.16 0.18 | -0.03 -0.05 -0.01 | 0.00 0.07 | 2.72 2.70", "Hf2 | -1.21 1.71 -2.13 | -0.02 -0.03 0.03 | 0.00 0.01 | 2.76 2.76", "O1 | -2.55 0.56 -0.94 | -0.10 -0.01 -0.05 | 0.00 0.02 | -1.41 -1.41", "Hf3 | -2.01 -0.60 0.73 | 0.08 0.02 -0.07 | 0.00 0.19 | 2.69 2.62", "O2 | 2.40 0.54 -1.04 | 0.05 -0.01 -0.01 | 0.00 0.02 | -1.39 -1.39", "Hf4 | 1.35 -3.22 0.05 | -0.02 0.06 0.03 | 0.00 0.03 | 2.76 2.76", "O3 | 0.51 2.67 -1.64 | -0.01 -0.01 -0.01 | 0.00 0.00 | -1.37 -1.37", "O4 | 1.95 0.65 1.61 | 0.03 -0.01 0.01 | 0.00 0.01 | -1.40 -1.40", "O5 | 0.60 -2.57 -1.84 | -0.01 0.02 0.02 | 0.00 0.00 | -1.35 -1.35", "O6 | -0.89 0.13 2.31 | -0.03 -0.02 0.11 | 0.00 0.02 | -1.37 -1.37", "O7 | -0.02 0.14 -2.69 | -0.01 -0.01 0.01 | 0.00 0.00 | -1.36 -1.36", "O8 | 2.18 -2.05 1.73 | 0.06 -0.01 0.03 | 0.00 0.01 | -1.41 -1.41", "Hf5 | 0.88 -0.86 2.87 | -0.02 0.00 -0.04 | 0.00 0.01 | 2.76 2.76", "O9 | -2.75 -2.08 1.84 | 0.02 -0.01 -0.02 | 0.00 0.01 | -1.38 -1.39"]}, "curves_in_HSE06": {"columns": "x | Q in u½Å | the cell's energy in eV above its own minimum, of C_O–N_O(+3) | of C_O–N_O(+2). Brackets mark a point that the curve leaves out, as one charge's electrons are changing their state there or before it, and a dash one that wasn't obtained.", "points": ["-1.79 | -4.73 | 2.589 | –", "-1.29 | -3.42 | 1.389 | (3.788)", "-0.83 | -2.20 | 0.591 | 2.731", "-0.39 | -1.04 | 0.135 | 1.687", "0.00 | 0.00 | 0.000 | 0.913", "0.25 | 0.66 | 0.056 | 0.528", "0.50 | 1.32 | 0.227 | 0.240", "0.75 | 1.98 | 0.515 | 0.062", "1.00 | 2.64 | 0.924 | 0.000", "1.38 | 3.64 | 1.776 | 0.149", "1.76 | 4.64 | 2.903 | 0.610", "2.14 | 5.64 | 4.301 | 1.409", "2.53 | 6.67 | 5.986 | 2.608"]}, "host_crystal": {"primitive_cell_Å": ["5.1136 0.0000 -0.0068", "0.0000 5.1816 0.0000", "-0.8647 0.0000 5.2237"], "supercell_matrix": [[-1, 2, -1], [1, 2, 1], [2, -1, -1]], "nearest_image_Å": 12.4, "means_over_directions_in_r²SCAN": {"optical_permittivity": 4.55, "static_permittivity": 17.6, "mean_longitudinal_optical_phonon_meV": 83}, "masses_of_one_band_and_valley_in_HSE06": {"electron": {"density_of_states": 1.6, "harmonic_mean": 1.3}, "hole": {"density_of_states": 3.1, "harmonic_mean": 2.7}}}, "notes_on_the_results": {"notes_with_values_in_HSE06_unless_they_name_another_method": ["In C_O–N_O(+3), C has left its site.", "In C_O–N_O(+2), C has left its site."]}, "run_times": ["HSE06 relaxation and search for lower electronic states in our DFT code, 3 runs (144 atoms): 29 to 53 s each on one H100.", "HSE06 in our DFT code: both charges' relaxations, the points of both curves, and the searches for lower electronic states (144 atoms): 242 s on one H100.", "HSE06 relaxation of the perfect supercell, and band edges in the primitive cell, in our DFT code (144 atoms): 19 s on one H200.", "HSE06 electron–phonon couplings with the band edges in our DFT code (144 atoms): 161 s on one H100.", "DD-r²SCAN in our DFT code: both charges' relaxations, the points of both curves, and the searches for lower electronic states (144 atoms): 288 s on one H100.", "DD-r²SCAN relaxation of the perfect supercell, and band edges in the primitive cell, in our DFT code (144 atoms): 17 s on one H200.", "HISS in our DFT code: both charges' relaxations, the points of both curves, and the searches for lower electronic states (144 atoms): 310 s on one H100.", "HISS relaxation of the perfect supercell, and band edges in the primitive cell, in our DFT code (144 atoms): 49 s on one H200.", "r²SCAN in our DFT code: both charges' relaxations, the points of both curves, and the searches for lower electronic states (144 atoms): 1,174 s on 32 vCPUs (Intel Xeon 6975P-C).", "r²SCAN relaxation of the perfect supercell, and band edges in the primitive cell, in our DFT code (144 atoms): 20 s on 32 vCPUs (AMD EPYC)."]}